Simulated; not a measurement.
{"formula": "Sm4GaSbS9", "space_group": "Aea2", "property": "the gap in a hybrid whose share of exact exchange follows the crystal's screening", "method": {"name": "a dielectric-dependent hybrid, starting from the crystal as relaxed in r²SCAN", "program": "dft", "run_in": "DD-r²SCANH", "in_general": "DD-r²SCANH is r²SCAN with a share 1/ε∞ of exact exchange at every range. Elements beyond Ni bring spin–orbit coupling, except beside some lanthanides. Zero-point motion, narrowing wide gaps by up to 1 eV, is omitted. Allowing for both, over 39 solids (Riemelmoser et al., 2026, Nat. Commun. 17, 8323) its mean error was 0.1 eV for gaps under 4.5 eV and 0.4 above. HSE06 rivals it only below 2 eV. The DFT code gives the permittivity and the levels, and our own scripts find the band edges among them.", "caveats": ["This hybrid has no fitted number, but its authors chose r²SCAN as its base by agreement with measured band gaps, and this crystal may have been among those compared.", "Our PAW files hold the 4f electrons of Sm in the core, as those of a trivalent ion, so its 4f moments and levels are left out unless a method treats that shell by name."]}, "notes": ["The DFT code calculated the crystal as relaxed in r²SCAN, with no atom moved, in the dielectric-dependent hybrid DD-r²SCANH, which here is r²SCAN with 14.0% exact exchange at every range.", "The 4f electrons of Sm are held in the core, so this is the gap between the other bands, and any 4f level inside it is missed. The hybrid's stated error wasn't measured on such crystals.", "The DFT code can't include spin–orbit coupling with that core, and with Sb present the coupling may narrow the gap, by anything from next to nothing to some tenths of an eV or more."], "values": {"band_gap_by_DD-r²SCANH_in_eV": 3.38, "excess_of_the_least_direct_gap_over_the_band_gap_by_DD-r²SCANH_in_eV": 0.03, "electronic_permittivity_by_r²SCAN": 7.15}, "structure": {"cell": {"a": 13.695, "b": 14.084, "c": 14.335}, "sites": [["Sm", "8b", 0.1, 0.1726, 0], ["Sm", "8b", 0.1042, 0.1105, 0.45], ["Sm", "8b", 0.1836, 0.1663, 0.7178], ["Sm", "8b", 0.1864, 0.391, 0.4904], ["Ga", "8b", 0.0917, 0.3956, 0.2271], ["Sb", "8b", 0.1137, 0.4218, 0.7636], ["S", "4a", 0, 0, 0.0067], ["S", "4a", 0, 0, 0.6375], ["S", "8b", 0.0081, 0.1922, 0.8203], ["S", "8b", 0.0692, 0.2533, 0.5752], ["S", "8b", 0.0806, 0.0927, 0.2533], ["S", "8b", 0.1001, 0.4094, 0.9342], ["S", "8b", 0.1883, 0.303, 0.1328], ["S", "8b", 0.1986, 0.4863, 0.3133], ["S", "8b", 0.2454, 0.2332, 0.3853], ["S", "8b", 0.2473, 0.0581, 0.0702]], "relaxed_in": "r²SCAN", "starting_structure": "a measured one from the Crystallography Open Database"}, "notes_on_the_results": {"notes": ["That share is the inverse of the electronic permittivity, which by perturbation theory in r²SCAN is 7.15, the mean of the principal values 6.75, 7.09 and 7.60.", "Band gap in DD-r²SCANH, without spin–orbit coupling: 3.38 eV, indirect, from a point near k = (0.33, 0, 0) to Γ. At their nearest, the two edges' k-points lie 0.15 Å⁻¹ apart. The least direct gap is 3.41 eV, at a point near k = (0.33, 0, 0). Here k is in the reciprocal axes of the conventional cell."]}, "run_times": {"this_calculation": ["r²SCAN DFPT permittivity and Born charges with their ground state (60 atoms, 16 k-points, 72-point k-mesh for the field's response in a reduced basis): 38 min on 32 vCPUs (Intel Xeon).", "r²SCAN-based global hybrid single point with band energies (60 atoms, 4 k-points, bands at 4 k-points): 19 min on 32 vCPUs (Intel Xeon).", "Together these used 31 vCPU-hours."]}}